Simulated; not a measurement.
{"formula": "HfNCl", "space_group": "R-3m", "property": "electric field gradients and quadrupole couplings", "method": {"name": "r²SCAN+rVV10", "program": "dft", "known_error": "In our tests on 74 crystals, 83 quadrupole couplings of various elements lay typically 10% from the measured ones, and within 25% four times in five, though small ones can be far off."}, "notes": ["The gradients are for atoms at rest. Vzz is the tensor's principal value of largest size. A coupling is the size of eQVzz/h, for the isotope's tabulated quadrupole moment Q (Stone, IAEA, INDC(NDS)-0833, 2021).", "Spin–orbit coupling is left out, which can move the gradients at and beside Hf. In our tests it moved some heavy elements' by next to nothing, and Bi's in Bi₂Se₃ by over half.", "The remaining notes are on the crystal's structure and ground state.", "The gap in r²SCAN+rVV10 is typically 20 to 30% too narrow, by our tests."], "structure": {"cell": {"a": 3.565, "c": 27.67}, "sites": [["Hf", "6c", 0, 0, 0.1196], ["N", "6c", 0, 0, 0.1976], ["Cl", "6c", 0, 0, 0.3878]], "relaxed_in": "r²SCAN+rVV10", "starting_structure": "a calculated one from the Materials Project"}, "values": {"sites": {"Hf": {"Vzz_1e21_V_per_m2": 14.7, "asymmetry": 0.0, "isotope": "177Hf", "quadrupole_coupling_size_MHz": 1201, "highest_NQR_line_MHz": 257}, "N": {"Vzz_1e21_V_per_m2": -0.67, "asymmetry": 0.0, "isotope": "14N", "quadrupole_coupling_size_MHz": 0.331, "highest_NQR_line_MHz": 0.248}, "Cl": {"Vzz_1e21_V_per_m2": 1.16, "asymmetry": 0.0, "Vzz_axis": "along c", "isotope": "35Cl", "quadrupole_coupling_size_MHz": 2.3, "highest_NQR_line_MHz": 1.15}}}, "ground_state": {"method": "r²SCAN+rVV10", "program": "dft", "energy_above_hull_meV_per_atom": 0, "magnetic_order": "none"}, "notes_on_the_results": {"notes": ["By Löwdin's projections, Cl's p orbital along the axis of Vzz holds 1.80 electrons, and the two across it 1.81 each on average. These counts move charge from anions to cations, so they compare only between sites with like neighbours, and to about 0.03 electron. In our tests an imbalance of under 0.2 electron followed the gradient poorly."]}, "run_times": {"this_property": ["r²SCAN+rVV10 single point with electric field gradients (6 atoms, 432 k-points): 9 s on 4 vCPUs (AMD EPYC).", "r²SCAN+rVV10 single point (6 atoms, 432 k-points): 11 s on 4 vCPUs (AMD EPYC).", "Together these used 80 vCPU-seconds."]}}